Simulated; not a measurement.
{"material": "Al₀.₀₆₂₅Ga₀.₉₃₇₅N/In₀.₀₆₂₅Al₀.₉₃₇₅N on GaN(0001)", "family": "junctions of wurtzite nitrides and oxides", "design": {"substrate": "GaN", "face": "0001", "first": "Al0.0625Ga0.9375N", "second": "In0.0625Al0.9375N"}, "junction": "Al₀.₀₆₂₅Ga₀.₉₃₇₅N/In₀.₀₆₂₅Al₀.₉₃₇₅N on GaN(0001)", "substrate": "GaN", "face": "0001", "method": "VASP. Each layer is strained to the substrate's lattice and relaxed in r²SCAN+rVV10. Its band edges are HSE06's, plus the shift that spin–orbit coupling gives the valence edge in r²SCAN. A superlattice of the two, relaxed in r²SCAN, lines them up. An alloy's conduction edge is the centre of its lowest unfolded valley.", "check_against_measurements": {"summary": "Against ten measured wurtzite junctions, all with GaN or ZnO as one side, changes in the barrier for holes were worse than predicting none. That comes from ScAlN on GaN, which missed a second-hand value (Jin et al., 2020, as quoted by Lonergan et al., 2026) by 0.79 eV. Our DFT code gives the same barrier within 0.01, and the cause is unchecked. Scandium was left out of these rules after that was seen. The other nine missed by 0.07 on average, where their measured barriers average only 0.11 and none is over 0.25, so they miss the bar too. Of four barriers for electrons, two came out at about half the measured value, and one at over twice it. Larger barriers are unchecked, and the gaps weren't scored.", "properties": {"barrier for electrons": {"bar": "missed, with only four measured junctions against the six needed, which were 0.18 eV off on barriers that average 0.33", "least_change_taken_as_resolved": "0.35 eV"}, "barrier for holes": {"bar": "missed, with an error in a change of 0.25 eV, or 0.09 without one junction with scandium, where predicting no change has 0.17 and the bar is half of that", "least_change_taken_as_resolved": "0.35 eV"}}, "failed": {"barrier for holes, counting one junction with scandium, which was then left out of the family": "an error in a change of 0.25 eV, against a bar of 0.09 and 0.17 for predicting no change"}}, "limits": "The atoms are at rest and the interfaces abrupt. Each layer is taken as coherent and uniform, whether or not it could be grown so. This method's gaps are mostly too small, by up to about 0.3 eV in cubic III–V compounds, 0.5 in cubic II–VI ones and 0.9 in ZnO, so it can close a narrow gap that is really open. On this polar face the layers' polarisation gives them fields. The barriers are the steps at the interfaces, without those. An alloy's small cell can split its top valence bands without any strain, which lifts its valence edge. The small cell also mixes the valleys, so the conduction edge can lie 0.3 eV above the cell's lowest level, and is then uncertain by about 0.1. The line-up is the mean over two cuts of the alloy's cell, of which the first is shown.", "definition": "A barrier is the step in energy that a carrier meets in passing from the first layer into the second, as the mean of the superlattice's two interfaces. For electrons it is the second layer's conduction edge less the first's, and for holes the first layer's valence edge less the second's.", "barriers_eV": {"HSE06": {"electrons": 0.897, "holes": 0.472}, "HSE06 with spin–orbit coupling": {"electrons": 0.897, "holes": 0.474}}, "alignment_as_calculated": "of type I, with both carriers in the first layer", "fields_along_0001_in_the_superlattices_layers_MV_per_cm": [-4.2, 4.7], "first_layer": {"material": "Al0.0625Ga0.9375N", "cell": "one special quasirandom structure of 32 atoms", "unstrained_a_by_Vegards_law_A": 3.177, "mean_strain_in_plane_percent": 0.16, "strain_along_growth_axis_percent": -0.05, "mean_tensile_stress_in_plane_GPa": 0.8, "mean_bond_lengths_A": {"Al–N": 1.897, "Ga–N": 1.948}, "band_gap_eV": {"HSE06": 3.349, "HSE06 with spin–orbit coupling": 3.346}, "HSE06_valleys_above_conduction_edge_eV": {"Γ": [0.0], "U": [2.1, 2.1, 2.1], "K": [2.98], "M": [3.01, 3.01, 3.01]}, "r2SCAN_splitting_of_top_two_valence_bands_by_strain_and_the_cells_low_symmetry_eV": 0.004, "structure_before_relaxing": {"cell_A": [[6.364, 0.0, 0.0], [-3.182, 5.511, 0.0], [0.0, 0.0, 10.326]], "symbols": ["Al", "N", "Ga", "N", "Ga", "N", "Ga", "N", "Ga", "N", "Ga", "N", "Ga", "N", "Ga", "N", "Ga", "N", "Ga", "N", "Ga", "N", "Ga", "N", "Ga", "N", "Ga", "N", "Ga", "N", "Ga", "N"], "positions_A": [[0.0, 1.837, 1.291], [0.0, 1.837, 3.227], [1.591, 0.919, 3.872], [1.591, 0.919, 0.645], [0.0, 1.837, 6.454], [0.0, 1.837, 8.39], [1.591, 0.919, 9.035], [1.591, 0.919, 5.809], [-1.591, 4.593, 1.291], [-1.591, 4.593, 3.227], [0.0, 3.674, 3.872], [0.0, 3.674, 0.645], [-1.591, 4.593, 6.454], [-1.591, 4.593, 8.39], [0.0, 3.674, 9.035], [0.0, 3.674, 5.809], [3.182, 1.837, 1.291], [3.182, 1.837, 3.227], [4.773, 0.919, 3.872], [4.773, 0.919, 0.645], [3.182, 1.837, 6.454], [3.182, 1.837, 8.39], [4.773, 0.919, 9.035], [4.773, 0.919, 5.809], [1.591, 4.593, 1.291], [1.591, 4.593, 3.227], [3.182, 3.674, 3.872], [3.182, 3.674, 0.645], [1.591, 4.593, 6.454], [1.591, 4.593, 8.39], [3.182, 3.674, 9.035], [3.182, 3.674, 5.809]]}, "structure_after_relaxing": {"cell_A": [[6.364, 0.0, 0.0], [-3.182, 5.511, 0.0], [0.0, 0.0, 10.33]], "symbols": ["Al", "N", "Ga", "N", "Ga", "N", "Ga", "N", "Ga", "N", "Ga", "N", "Ga", "N", "Ga", "N", "Ga", "N", "Ga", "N", "Ga", "N", "Ga", "N", "Ga", "N", "Ga", "N", "Ga", "N", "Ga", "N"], "positions_A": [[-0.0, 1.837, 1.282], [-0.0, 1.837, 3.179], [1.585, 0.922, 3.859], [1.556, 0.939, 0.671], [0.0, 1.837, 6.452], [-0.0, 1.837, 8.399], [1.588, 0.92, 9.043], [1.589, 0.92, 5.811], [-1.59, 4.594, 1.284], [-1.591, 4.593, 3.234], [-0.0, 3.667, 3.859], [0.0, 3.634, 0.671], [-1.589, 4.594, 6.45], [-1.588, 4.594, 8.404], [-0.0, 3.671, 9.043], [-0.0, 3.672, 5.811], [3.182, 1.836, 1.284], [3.182, 1.837, 3.234], [4.779, 0.922, 3.859], [4.808, 0.939, 0.671], [3.182, 1.835, 6.45], [3.182, 1.834, 8.404], [4.776, 0.92, 9.043], [4.775, 0.92, 5.811], [1.59, 4.594, 1.284], [1.591, 4.593, 3.234], [3.182, 3.674, 3.868], [3.182, 3.674, 0.65], [1.589, 4.594, 6.45], [1.588, 4.594, 8.404], [3.182, 3.674, 9.033], [3.182, 3.674, 5.82]]}}, "second_layer": {"material": "In0.0625Al0.9375N", "cell": "one special quasirandom structure of 32 atoms", "unstrained_a_by_Vegards_law_A": 3.129, "mean_strain_in_plane_percent": 1.69, "strain_along_growth_axis_percent": -0.89, "mean_tensile_stress_in_plane_GPa": 7.5, "mean_bond_lengths_A": {"Al–N": 1.911, "In–N": 2.098}, "band_gap_eV": {"HSE06": 4.718, "HSE06 with spin–orbit coupling": 4.718}, "HSE06_valleys_above_conduction_edge_eV": {"Γ": [0.0], "U": [1.27, 1.27, 1.27], "K": [1.58], "M": [1.94, 1.94, 1.94]}, "r2SCAN_splitting_of_top_two_valence_bands_by_strain_and_the_cells_low_symmetry_eV": 0.14, "structure_before_relaxing": {"cell_A": [[6.364, 0.0, 0.0], [-3.182, 5.511, 0.0], [0.0, 0.0, 9.933]], "symbols": ["In", "N", "Al", "N", "Al", "N", "Al", "N", "Al", "N", "Al", "N", "Al", "N", "Al", "N", "Al", "N", "Al", "N", "Al", "N", "Al", "N", "Al", "N", "Al", "N", "Al", "N", "Al", "N"], "positions_A": [[0.0, 1.837, 1.242], [0.0, 1.837, 3.104], [1.591, 0.919, 3.725], [1.591, 0.919, 0.621], [0.0, 1.837, 6.208], [0.0, 1.837, 8.071], [1.591, 0.919, 8.692], [1.591, 0.919, 5.588], [-1.591, 4.593, 1.242], [-1.591, 4.593, 3.104], [0.0, 3.674, 3.725], [0.0, 3.674, 0.621], [-1.591, 4.593, 6.208], [-1.591, 4.593, 8.071], [0.0, 3.674, 8.692], [0.0, 3.674, 5.588], [3.182, 1.837, 1.242], [3.182, 1.837, 3.104], [4.773, 0.919, 3.725], [4.773, 0.919, 0.621], [3.182, 1.837, 6.208], [3.182, 1.837, 8.071], [4.773, 0.919, 8.692], [4.773, 0.919, 5.588], [1.591, 4.593, 1.242], [1.591, 4.593, 3.104], [3.182, 3.674, 3.725], [3.182, 3.674, 0.621], [1.591, 4.593, 6.208], [1.591, 4.593, 8.071], [3.182, 3.674, 8.692], [3.182, 3.674, 5.588]]}, "structure_after_relaxing": {"cell_A": [[6.364, 0.0, 0.0], [-3.182, 5.511, 0.0], [0.0, 0.0, 9.945]], "symbols": ["In", "N", "Al", "N", "Al", "N", "Al", "N", "Al", "N", "Al", "N", "Al", "N", "Al", "N", "Al", "N", "Al", "N", "Al", "N", "Al", "N", "Al", "N", "Al", "N", "Al", "N", "Al", "N"], "positions_A": [[-0.0, 1.837, 1.216], [-0.0, 1.837, 3.35], [1.608, 0.909, 3.757], [1.719, 0.845, 0.572], [-0.0, 1.837, 6.182], [-0.0, 1.837, 8.109], [1.61, 0.907, 8.631], [1.604, 0.911, 5.653], [-1.579, 4.6, 1.208], [-1.586, 4.596, 3.134], [-0.0, 3.694, 3.757], [0.0, 3.822, 0.572], [-1.6, 4.588, 6.194], [-1.604, 4.585, 8.084], [0.0, 3.697, 8.631], [-0.0, 3.689, 5.653], [3.182, 1.823, 1.208], [3.182, 1.831, 3.134], [4.756, 0.909, 3.757], [4.645, 0.845, 0.572], [3.182, 1.847, 6.194], [3.182, 1.853, 8.084], [4.754, 0.907, 8.631], [4.76, 0.911, 5.653], [1.579, 4.6, 1.208], [1.586, 4.596, 3.134], [3.182, 3.674, 3.692], [3.182, 3.674, 0.655], [1.6, 4.588, 6.194], [1.604, 4.585, 8.084], [3.182, 3.674, 8.674], [3.182, 3.674, 5.6]]}}, "superlattice_before_relaxing": {"cell_A": [[6.364, 0.0, 0.0], [-3.182, 5.511, 0.0], [0.0, 0.0, 30.413]], "symbols": ["Al", "N", "Ga", "N", "Ga", "N", "Ga", "N", "Ga", "N", "Ga", "N", "Ga", "N", "Ga", "N", "Ga", "N", "Ga", "N", "Ga", "N", "Ga", "N", "Ga", "N", "Ga", "N", "Ga", "N", "Ga", "N", "Al", "N", "Ga", "N", "Ga", "N", "Ga", "N", "Ga", "N", "Ga", "N", "Ga", "N", "Ga", "N", "In", "N", "Al", "N", "Al", "N", "Al", "N", "Al", "N", "Al", "N", "Al", "N", "Al", "N", "Al", "N", "Al", "N", "Al", "N", "Al", "N", "Al", "N", "Al", "N", "Al", "N", "Al", "N", "In", "N", "Al", "N", "Al", "N", "Al", "N", "Al", "N", "Al", "N", "Al", "N", "Al", "N"], "positions_A": [[-0.0, 1.837, 1.282], [-0.0, 1.837, 3.179], [1.585, 0.922, 3.859], [1.556, 0.939, 0.671], [0.0, 1.837, 6.452], [-0.0, 1.837, 8.399], [1.588, 0.92, 9.043], [1.589, 0.92, 5.811], [-1.59, 4.594, 1.284], [-1.591, 4.593, 3.234], [-0.0, 3.667, 3.859], [-0.0, 3.634, 0.671], [-1.589, 4.594, 6.45], [-1.588, 4.594, 8.404], [-0.0, 3.671, 9.043], [-0.0, 3.672, 5.811], [3.182, 1.836, 1.284], [3.182, 1.837, 3.234], [4.779, 0.922, 3.859], [4.808, 0.939, 0.671], [3.182, 1.835, 6.45], [3.182, 1.834, 8.404], [4.776, 0.92, 9.043], [4.775, 0.92, 5.811], [1.59, 4.594, 1.284], [1.591, 4.593, 3.234], [3.182, 3.674, 3.868], [3.182, 3.674, 0.65], [1.589, 4.594, 6.45], [1.588, 4.594, 8.404], [3.182, 3.674, 9.033], [3.182, 3.674, 5.82], [-0.0, 1.837, 11.612], [-0.0, 1.837, 13.509], [1.585, 0.922, 14.189], [1.556, 0.939, 11.001], [-1.59, 4.594, 11.615], [-1.591, 4.593, 13.565], [-0.0, 3.667, 14.189], [-0.0, 3.634, 11.001], [3.182, 1.836, 11.615], [3.182, 1.837, 13.565], [4.779, 0.922, 14.189], [4.808, 0.939, 11.001], [1.59, 4.594, 11.615], [1.591, 4.593, 13.565], [3.182, 3.674, 14.199], [3.182, 3.674, 10.98], [-0.0, 1.837, 16.712], [-0.0, 1.837, 18.845], [1.608, 0.909, 19.252], [1.719, 0.845, 16.068], [-0.0, 1.837, 21.678], [-0.0, 1.837, 23.605], [1.61, 0.907, 24.127], [1.604, 0.911, 21.149], [-1.579, 4.6, 16.703], [-1.586, 4.596, 18.63], [-0.0, 3.694, 19.252], [-0.0, 3.822, 16.068], [-1.6, 4.588, 21.689], [-1.604, 4.585, 23.579], [-0.0, 3.697, 24.127], [-0.0, 3.689, 21.149], [3.182, 1.823, 16.703], [3.182, 1.831, 18.63], [4.756, 0.909, 19.252], [4.645, 0.845, 16.068], [3.182, 1.847, 21.689], [3.182, 1.853, 23.579], [4.754, 0.907, 24.127], [4.76, 0.911, 21.149], [1.579, 4.6, 16.703], [1.586, 4.596, 18.63], [3.182, 3.674, 19.188], [3.182, 3.674, 16.15], [1.6, 4.588, 21.689], [1.604, 4.585, 23.579], [3.182, 3.674, 24.169], [3.182, 3.674, 21.095], [-0.0, 1.837, 26.657], [-0.0, 1.837, 28.79], [1.608, 0.909, 29.197], [1.719, 0.845, 26.013], [-1.579, 4.6, 26.648], [-1.586, 4.596, 28.575], [-0.0, 3.694, 29.197], [-0.0, 3.822, 26.013], [3.182, 1.823, 26.648], [3.182, 1.831, 28.575], [4.756, 0.909, 29.197], [4.645, 0.845, 26.013], [1.579, 4.6, 26.648], [1.586, 4.596, 28.575], [3.182, 3.674, 29.133], [3.182, 3.674, 26.095]]}, "superlattice_after_relaxing": {"cell_A": [[6.364, 0.0, 0.0], [-3.182, 5.511, 0.0], [0.0, 0.0, 30.413]], "symbols": ["Al", "N", "Ga", "N", "Ga", "N", "Ga", "N", "Ga", "N", "Ga", "N", "Ga", "N", "Ga", "N", "Ga", "N", "Ga", "N", "Ga", "N", "Ga", "N", "Ga", "N", "Ga", "N", "Ga", "N", "Ga", "N", "Al", "N", "Ga", "N", "Ga", "N", "Ga", "N", "Ga", "N", "Ga", "N", "Ga", "N", "Ga", "N", "In", "N", "Al", "N", "Al", "N", "Al", "N", "Al", "N", "Al", "N", "Al", "N", "Al", "N", "Al", "N", "Al", "N", "Al", "N", "Al", "N", "Al", "N", "Al", "N", "Al", "N", "Al", "N", "In", "N", "Al", "N", "Al", "N", "Al", "N", "Al", "N", "Al", "N", "Al", "N", "Al", "N"], "positions_A": [[0.0, 1.837, 1.253], [0.0, 1.837, 3.164], [1.582, 0.924, 3.842], [1.57, 0.931, 0.679], [0.0, 1.837, 6.434], [0.0, 1.837, 8.388], [1.587, 0.921, 9.024], [1.588, 0.92, 5.802], [-1.595, 4.591, 1.289], [-1.594, 4.591, 3.241], [0.0, 3.663, 3.842], [0.0, 3.65, 0.679], [-1.587, 4.595, 6.432], [-1.586, 4.596, 8.394], [0.0, 3.669, 9.024], [0.0, 3.671, 5.802], [3.182, 1.842, 1.289], [3.182, 1.841, 3.241], [4.782, 0.924, 3.842], [4.794, 0.931, 0.679], [3.182, 1.832, 6.432], [3.182, 1.831, 8.394], [4.777, 0.921, 9.024], [4.776, 0.92, 5.802], [1.595, 4.591, 1.289], [1.595, 4.591, 3.241], [3.182, 3.674, 3.869], [3.182, 3.674, 0.624], [1.587, 4.595, 6.432], [1.586, 4.596, 8.394], [3.182, 3.674, 9.0], [3.182, 3.674, 5.824], [-0.0, 1.837, 11.602], [-0.0, 1.837, 13.518], [1.606, 0.91, 14.147], [1.553, 0.94, 10.99], [-1.595, 4.59, 11.579], [-1.601, 4.587, 13.53], [-0.0, 3.691, 14.147], [-0.0, 3.631, 10.99], [3.182, 1.842, 11.579], [3.182, 1.849, 13.53], [4.758, 0.91, 14.147], [4.811, 0.94, 10.99], [1.595, 4.59, 11.579], [1.601, 4.587, 13.53], [3.182, 3.674, 14.19], [3.182, 3.674, 10.949], [0.0, 1.837, 16.739], [-0.0, 1.837, 18.861], [1.607, 0.909, 19.276], [1.719, 0.844, 16.094], [-0.0, 1.837, 21.7], [-0.0, 1.837, 23.613], [1.611, 0.907, 24.143], [1.604, 0.911, 21.16], [-1.58, 4.599, 16.73], [-1.585, 4.596, 18.645], [-0.0, 3.693, 19.276], [-0.0, 3.822, 16.094], [-1.599, 4.588, 21.709], [-1.605, 4.585, 23.587], [-0.0, 3.697, 24.143], [-0.0, 3.689, 21.16], [3.182, 1.824, 16.73], [3.182, 1.83, 18.645], [4.757, 0.909, 19.276], [4.645, 0.845, 16.094], [3.182, 1.847, 21.709], [3.182, 1.853, 23.587], [4.753, 0.907, 24.143], [4.76, 0.911, 21.16], [1.579, 4.599, 16.73], [1.585, 4.596, 18.645], [3.182, 3.674, 19.212], [3.182, 3.674, 16.182], [1.599, 4.588, 21.709], [1.605, 4.585, 23.587], [3.182, 3.674, 24.187], [3.182, 3.674, 21.108], [0.0, 1.837, 26.666], [0.0, 1.837, 28.782], [1.606, 0.91, 29.206], [1.72, 0.844, 26.017], [-1.578, 4.601, 26.662], [-1.585, 4.596, 28.577], [0.0, 3.691, 29.206], [-0.0, 3.823, 26.017], [3.182, 1.822, 26.662], [3.182, 1.83, 28.577], [4.758, 0.91, 29.206], [4.644, 0.844, 26.017], [1.577, 4.601, 26.662], [1.585, 4.596, 28.577], [3.182, 3.674, 29.139], [3.182, 3.674, 26.101]]}, "run_times": ["r²SCAN+rVV10 relaxation of a strained layer in VASP, 2 runs (32 atoms): 1,321 to 1,335 s each on 16 vCPUs (Intel Xeon).", "r²SCAN and HSE06 levels of a strained layer in VASP, 2 runs (32 atoms): 940 to 3,605 s each on 16 vCPUs (AMD EPYC).", "r²SCAN levels of a strained layer, without and with spin–orbit coupling, in VASP, 2 runs (32 atoms): 474 to 864 s each on 16 vCPUs (AMD EPYC, Intel Xeon).", "r²SCAN relaxation of the superlattice in VASP, 2 runs (96 atoms): 2,338 to 4,211 s each on 60 vCPUs (Intel Xeon)."]}